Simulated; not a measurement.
{"formula": "ZnCr2O4", "space_group": "Fd-3m", "property": "surface energy and band edges", "of": {"face": "(3 1 1)", "terminations": ["half a plane of Cr, with 3 O at 0.57 Å beneath it as cut", "half a plane of Cr, with 3 O at 0.56 Å beneath it as cut"]}, "method": {"name": "r²SCAN+U (U = 1 eV on Cr) on a slab, with HSE06 for the band edges that are marked so", "program": "dft", "known_error": "Magnets with a gap are untested, and on ten faces of other crystals ionisation energies were on average 0.8 eV too low in r²SCAN and 0.4 eV off in HSE06, and up to 1.7 and 1.1 too low. No slab in those tests had a U."}, "notes": ["The slab was started in the crystal's magnetic order, and no other was tried at the face.", "The band edges are the crystal's own, and leave out the face's states in the gap, which either side may hold.", "The moments are sizes, for each element's outermost atoms, however deep those lie. Each is within a sphere whose radius is about 0.4 of its atom's shortest bond, so a change in that bond at the face changes the value by that alone.", "The cut leaves half of one plane on each side, and a face that ends in a whole plane can have very different values.", "The cut breaks 15.6 Cr–O (1.99 to 2.00 Å) and 3.5 Zn–O (1.96 Å) bonds per nm², for the two new faces together.", "The slab's two sides differ, so its energy and stress are their means, and any pair of numbers is in the order of the terminations.", "With a U, the d or f electrons at a face may have several states, and no other was sought.", "The slab is bare and stoichiometric. A learned potential (PET-OMat) chose its cut and starting positions, from which r²SCAN+U relaxed it, with its middle held. A reconstruction may have been missed.", "The remaining notes are on the crystal's structure and ground state.", "In our tests on oxides, the gap in r²SCAN with a U missed measured ones by 0.5 eV on average, and was about as often too wide as too narrow.", "r²SCAN+U can choose the wrong magnetic order, or give one to a crystal that really has none."], "caution": "Some of these results are doubtful; see the notes after them.", "values": {"mean_surface_energy_J_per_m2": 2.03, "ionisation_energy_eV": [5.88, 6.02], "electron_affinity_eV": [2.79, 2.93], "ionisation_energy_hse06_eV": [6.77, 6.91], "electron_affinity_hse06_eV": [2.18, 2.32], "filled_surface_states_above_valence_top_eV": 1.25, "empty_surface_states_below_conduction_bottom_eV": 1.0, "mean_tensile_surface_stress_averaged_over_directions_N_per_m": 0.1, "outer_atoms_move_out_from_slab_middle_A": [{"Cr": -0.23}, {"Cr": -0.35}], "moment_within_spheres_of_topmost_atoms_μB": [{"Cr": 2.45}, {"Cr": 2.67}], "their_moment_within_spheres_in_the_crystal_μB": [{"Cr": 2.43}, {"Cr": 2.43}]}, "structure": {"origin_choice": 2, "cell": {"a": 8.33}, "sites": [["Zn", "8a", 0.125, 0.125, 0.125], ["Cr", "16d", 0.5, 0.5, 0.5], ["O", "32e", 0.2612, 0.2612, 0.2612]], "relaxed_in": "r²SCAN+U (U = 1 eV on Cr)", "starting_structure": "a measured one from the Crystallography Open Database", "slab": {"atoms": 196, "thickness_A": 17.6, "surface_cell": {"a": 10.22, "b": 11.79, "gamma": 107.0}}}, "ground_state": {"method": "r²SCAN+U", "program": "dft", "energy_above_hull_meV_per_atom": 0, "magnetic_order": "antiferromagnetic"}, "notes_on_the_results": {"notes": ["Another cut of this face, which the learned potential puts about as low or lower, wasn't calculated to the end or failed a check.", "The remaining notes are on the crystal's structure and ground state.", "In its magnetic order, a distortion strains the crystal by up to 0.3%, which is averaged out in the structure that is given."]}, "run_times": {"this_property": ["The learned potential PET-OMat, first guess at the structure, which DFT may not use (28 atoms): 11 s on 4 vCPUs (AMD EPYC).", "The learned potential PET-OMat, screening and relaxations of candidate slabs, 5 runs: from 77 s (at most 96 atoms, 1 face) to 5.1 min (at most 200 atoms, 4 faces) on 16 vCPUs (AMD EPYC), summing to 14 min.", "r²SCAN+U single point, 19 runs (spin-polarised): from 18 s (28 atoms, 105 k-points) to 20 min (84 atoms, 100 k-points, cell with vacuum) on 16 vCPUs (AMD EPYC), summing to 91 min.", "r²SCAN+U single point, 4 runs (28 atoms, spin-polarised): from 24 s (48 k-points) to 43 s (40 k-points) on 4 vCPUs (AMD EPYC), summing to 2.2 min.", "r²SCAN+U single point, 5 runs (spin-polarised, cell with vacuum): from 15 min (140 atoms, 60 k-points) to 44 min (196 atoms, 30 k-points) on 32 vCPUs, summing to 1.8 h.", "r²SCAN+U relaxation in a fixed cell, 6 runs (spin-polarised, cell with vacuum): from 44 s (56 atoms, 6 k-points, 5 steps) to 20 min (196 atoms, 6 k-points, 7 steps) on 16 vCPUs (AMD EPYC), summing to 41 min.", "r²SCAN+U relaxation in a fixed cell (140 atoms, 28 k-points, spin-polarised, cell with vacuum, 6 steps): 15 min on 32 vCPUs (AMD EPYC).", "r²SCAN+U single point with band energies (140 atoms, 60 k-points, bands at 22 k-points, spin-polarised, cell with vacuum): 20 min on 32 vCPUs (AMD EPYC).", "r²SCAN+U single point with band energies (28 atoms, 32 k-points, bands at 1 k-point, spin-polarised): 19 s on 4 vCPUs (AMD EPYC).", "r²SCAN+U single point with band energies, 2 runs (spin-polarised, cell with vacuum): 3.1 min (84 atoms, 12 k-points, bands at 22 k-points) and 22 min (196 atoms, 9 k-points, bands at 14 k-points) on 16 vCPUs (AMD EPYC).", "HSE06 single point, 3 runs (spin-polarised): from 37 s (28 atoms, 32 k-points) to 21 min (140 atoms, 4 k-points, cell with vacuum) on 16 vCPUs (AMD EPYC), summing to 26 min.", "HSE06 single point (84 atoms, 8 k-points, spin-polarised, cell with vacuum): 9.8 min on 32 vCPUs (AMD EPYC).", "Together these used 136 vCPU-hours.", "These runs were for 8 cuts of its faces together."]}}